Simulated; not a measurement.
{"layers_of": "dmbd", "formula": "C6H10", "series": "Only the coverage changes.", "abbreviations": {"dmbd": "2,3-dimethylbutadiene, C6H10"}, "face": "RuAl(110)", "about": "Part of a network of reactions for the thermal atomic layer deposition of RuAl on itself. The slab was cut from the crystal at rev-vdW-DF2's lattice (a = 2.993 Å), and is 6.3 Å thick, with its lowest 50% of atoms held and Al and Ru outermost. In rev-vdW-DF2 its surface energy is 42% above that of the lowest face that was tried, (100), at chemical potentials midway between those of the film's equilibria with its two neighbouring solids. In rev-vdW-DF2's tests of this slab with Cl, CO and an adatom, a finer k-mesh than the energies' moved an energy of adsorption by up to 0.007 eV (0.4%), a wider cell (where the site was the same) by 0.01 eV (0.6%), and more held layers by 0.05 eV (2.7%), where the percentages are of those energies' mean size. The clean slab has no moment in rev-vdW-DF2, but r²SCAN+rVV10 has a magnetic state that is 1 meV an atom lower, which isn't used.", "method": "Plane-wave PAW DFT in our DFT code. rev-vdW-DF2 made the structures and vibrations, from starts that learned potentials proposed, and r²SCAN+rVV10, optB88-vdW and RPBE are single points on those structures. optB88-vdW is close kin to rev-vdW-DF2, so their agreement shows little. RPBE has no dispersion, so it binds large fragments too weakly, to the slab and to each other. A star marks what is adsorbed. Energies are electronic, with no zero-point energy unless they say so. PET-MAD ran with D3 dispersion. The slab is Al32Ru32, with its lowest 32 atoms held, in a cell of 1.01 nm² by 25 Å, with a dipole correction. Its k-mesh is 2×2 shifted for structures and 3×3 for energies, which are extrapolated from a Gaussian smearing of 0.2 eV. Each energy had a search for lower electronic states. rev-vdW-DF2's also tested for a magnet, and the other methods have spin only where it found one. Each layer is the lowest that was found with every copy whole and touching the slab, and with no atom of the slab over about 1.8 Å from its site. It has to repeat with the cell, so an order that doesn't fit is missed. Copies may not come within bonding distance, of about 1.25 single bonds, except by metal, Si or B atoms, or as bare P. Nothing here tests a layer against breaking up, or against a compound of the film. The cell holds only a few copies, and some counts can't pack evenly in it. So where the binding jumps, and by how much, depends on the cell as well as on the ligand. ", "known_errors": ["Against 9 binding energies of H, O and small molecules on Ru, Rh and Ir, derived from measurements, the mean absolute error was 0.33 eV (29% of the mean size) in rev-vdW-DF2, 0.49 (43%) in r²SCAN+rVV10, 0.33 (29%) in optB88-vdW and 0.29 (25%) in RPBE. In rev-vdW-DF2, all of them were too strong. RPBE's error is mostly that of NH₃ and two alkanes, which it binds too weakly or not at all. In rev-vdW-DF2, 7 differences between them of over 0.2 eV (0.61 on average) were 25% off, and 100% had the right sign. So rev-vdW-DF2 missed our pass mark (0.2 eV and 25%, with differences under 50% off and 85% right in sign). Trends between faces are barely tested. No measured case had a halogen, a precursor or a large ligand, or was on Mo or a compound.", "Against the 7 densest layers seen in vacuum on Ru and Rh, the mean absolute error was 0.10 of a layer (17% of the mean size) in rev-vdW-DF2, 0.14 (23%) in r²SCAN+rVV10, 0.10 (17%) in optB88-vdW and 0.08 (14%) in RPBE. Ours end where one more molecule binds by under 30 kT, partly at assumed temperatures, and Cl's and Br's were 56% and 31% too dense in rev-vdW-DF2, though slow sticking may limit the measured ones. Against 2 measured falls of binding with coverage on Ru, the mean absolute error was 0.18 eV (41% of the mean size) in rev-vdW-DF2, 0.15 (34%) in r²SCAN+rVV10, 0.18 (40%) in optB88-vdW and 0.07 (16%) in RPBE. So rev-vdW-DF2 met our pass mark (20% in the layers, and 0.2 eV and 50% in the falls). No measured case was of a large ligand, or on Mo or a compound.", "For 42 random fragments and faces, a search twice as long from another seed differed by 0.010 eV a copy on average over 216 counts (4% of their mean change with coverage), and 0.24 at worst, where no atom of the slab had moved by over 0.8 Å. Where one had, it was 0.037 eV a copy on average over 69 counts (11% of their mean change with coverage), and 0.23 at worst.", "In 54 random cases with no spin in the narrower cells, VASP's r²SCAN+rVV10 gave the changes in a copy's mean energy with coverage within 0.011 eV of this program's on average (2.4% of their mean size), and 0.05 eV at worst."], "search": "At each count the learned potential PET-MAD began 64 to 96 relaxations, of ordered and random arrangements and of changes to the lowest. Another learned potential also ranked the lowest, with short anneals. DFT relaxed up to 5 of each count, and a lower one may exist.", "reaction": "dmbd(g) → dmbd*", "how_to_read": "A further copy's energy is the mean for those added since the row before. Structures have z from the clean slab's highest atom, and leave out H. Distances between copies leave out H.", "clean_face_in_rev-vdW-DF2": {"sides_Å": [[10.37, 0.0], [-3.46, 9.77]], "repeats_of_its_smallest_cell": 8, "work_function_eV": 4.91, "highest_atoms_Å": "Al 6.91 6.11 -2.12; Al 1.73 6.11 -2.12; Al 5.18 3.67 -2.12; Al 8.64 1.22 -2.12; Al 0.00 3.67 -2.12; Al 3.46 1.22 -2.12; Al 3.46 8.55 -2.12; Al -1.73 8.55 -2.12; Ru 4.32 6.11 -2.13; Ru -0.86 6.11 -2.13; Ru 2.59 3.67 -2.13; Ru 6.05 1.22 -2.13; Ru 7.78 3.67 -2.13; Ru 0.86 1.22 -2.13; Ru 0.86 8.55 -2.13; Ru 6.05 8.55 -2.13; Al 5.18 7.33 0.00; Al 0.00 7.33 0.00; Al 3.46 4.89 0.00; Al 6.91 2.44 0.00; Al -1.72 4.88 0.00; Al 1.73 2.44 0.00; Al 5.18 0.00 0.00; Al 0.00 0.00 0.00; Ru 6.05 4.89 -0.03; Ru 0.87 4.89 -0.03; Ru 4.32 2.44 -0.03; Ru 7.78 0.00 -0.03; Ru -0.86 2.44 -0.03; Ru 2.59 0.00 -0.03; Ru 2.59 7.33 -0.03; Ru -2.59 7.33 -0.03"}, "layers": [{"copies": 1, "per_nm²": 1.0, "each_further_copy_eV": {"rev-vdW-DF2": -2.27, "r²SCAN+rVV10": -2.44, "optB88-vdW": -2.17, "RPBE": -0.76, "range": "1.68 eV, 88% of their mean size (0.27 eV without RPBE)", "signs": "agree"}, "in_rev-vdW-DF2": {"copies_by_their_bonds": {"C to 1 Ru (×4)": 1}, "bonds_to_the_slab_Å": {"C–Ru": "2.23 to 2.24"}, "mean_bader_charge_e": -0.46, "work_function_eV": 4.28, "largest_move_of_a_slab_atom_Å": 0.22, "structure_Å": "C 1.22 4.25 2.29; C 1.11 5.68 2.27; C -0.12 6.26 2.96; C 2.34 6.54 2.27; C 2.23 7.96 2.29; C 3.57 5.96 2.96"}}, {"copies": 2, "per_nm²": 2.0, "each_further_copy_eV": {"rev-vdW-DF2": -1.48, "r²SCAN+rVV10": -1.9, "optB88-vdW": -1.31, "RPBE": 0.37, "range": "2.27 eV, 179% of their mean size (0.59 eV without RPBE)", "signs": "differ, but only by RPBE's"}, "mean_of_all_copies_eV": {"rev-vdW-DF2": -1.87, "r²SCAN+rVV10": -2.17, "optB88-vdW": -1.74, "RPBE": -0.2}, "in_rev-vdW-DF2": {"copies_by_their_bonds": {"C to 1 Ru (×3); C to 2 Ru; H to 1 Ru": 1, "C to 1 Al and 1 Ru; C to 1 Ru (×2); C to 2 Ru": 1}, "bonds_to_the_slab_Å": {"C–Al": "2.51", "C–Ru": "2.15 to 2.46", "H–Ru": "1.92"}, "to_the_nearest_other_copy_Å": "3.66", "mean_bader_charge_e": -0.66, "work_function_eV": 3.59, "largest_move_of_a_slab_atom_Å": 0.55, "structure_Å": "C 3.85 11.10 2.31; C 4.75 10.04 2.68; C 6.02 10.29 3.44; C 4.29 8.71 2.47; C 2.95 8.56 1.92; C 5.07 7.54 3.03; C 4.25 3.34 2.15; C 2.88 2.90 2.03; C 2.54 1.65 2.85; C 1.77 3.97 2.06; C 0.37 3.62 1.88; C 1.98 4.99 3.19"}}, {"copies": 3, "per_nm²": 3.0, "each_further_copy_eV": {"rev-vdW-DF2": -0.47, "r²SCAN+rVV10": -0.84, "optB88-vdW": -0.37, "RPBE": 1.88, "range": "2.72 eV, 306% of their mean size (0.47 eV without RPBE)", "signs": "differ, but only by RPBE's"}, "mean_of_all_copies_eV": {"rev-vdW-DF2": -1.4, "r²SCAN+rVV10": -1.73, "optB88-vdW": -1.28, "RPBE": 0.5}, "in_rev-vdW-DF2": {"copies_by_their_bonds": {"C to 1 Al and 1 Ru; C to 1 Al and 2 Ru; C to 1 Ru (×2); H to 1 Ru": 1, "C to 1 Al and 1 Ru; C to 1 Ru (×2); C to 2 Ru; H to 1 Ru": 1, "C to 1 Al and 1 Ru (×2); C to 1 Ru (×2); H to 1 Ru": 1}, "bonds_to_the_slab_Å": {"C–Al": "2.15 to 2.53", "C–Ru": "2.15 to 2.47", "H–Ru": "1.91 to 1.98"}, "to_the_nearest_other_copy_Å": "3.02 to 3.40", "mean_bader_charge_e": -0.85, "work_function_eV": 3.26, "largest_move_of_a_slab_atom_Å": 0.56, "structure_Å": "C 4.69 11.70 1.76; C 5.00 10.52 2.58; C 6.23 10.58 3.45; C 3.96 9.59 2.80; C 2.70 9.86 2.15; C 4.04 8.55 3.88; C 4.95 3.69 1.83; C 3.57 3.28 2.07; C 3.41 2.31 3.23; C 2.45 4.34 2.12; C 1.12 3.79 2.22; C 2.86 5.47 3.05; C 0.20 6.66 1.92; C -1.11 7.45 1.96; C -0.93 8.86 2.49; C -2.31 6.72 2.29; C -3.54 7.45 2.21; C -2.27 5.38 3.00"}}, {"copies": 4, "per_nm²": 3.9, "each_further_copy_eV": {"rev-vdW-DF2": 1.02, "r²SCAN+rVV10": 0.79, "optB88-vdW": 0.95, "RPBE": 2.92, "range": "2.13 eV, 150% of their mean size (0.23 eV without RPBE)", "signs": "agree"}, "mean_of_all_copies_eV": {"rev-vdW-DF2": -0.8, "r²SCAN+rVV10": -1.1, "optB88-vdW": -0.72, "RPBE": 1.1}, "in_rev-vdW-DF2": {"copies_by_their_bonds": {"C to 1 Al and 1 Ru; C to 1 Al and 2 Ru; C to 1 Ru (×2); H to 1 Ru": 3, "C to 1 Ru; C to 2 Ru": 1}, "bonds_to_the_slab_Å": {"C–Al": "2.28 to 2.49", "C–Ru": "2.19 to 2.46", "H–Ru": "1.86 to 1.92"}, "to_the_nearest_other_copy_Å": "3.11 to 3.12", "mean_bader_charge_e": -0.75, "work_function_eV": 2.82, "largest_move_of_a_slab_atom_Å": 0.53, "structure_Å": "C 3.23 -1.49 2.07; C 2.44 -0.46 2.70; C 1.47 -0.80 3.79; C 2.87 0.87 2.49; C 4.10 1.05 1.72; C 2.31 1.97 3.32; C 9.29 1.45 2.35; C 9.37 2.29 3.58; C 8.96 1.70 4.90; C 9.66 3.59 3.40; C 10.28 3.88 2.05; C 9.44 4.60 4.49; C 3.09 5.75 2.00; C 2.56 6.86 2.76; C 1.62 6.55 3.89; C 3.15 8.11 2.61; C 4.28 8.21 1.69; C 2.90 9.20 3.62; C 6.81 3.31 2.03; C 6.03 4.26 2.78; C 5.09 3.79 3.86; C 6.41 5.60 2.70; C 7.55 5.90 1.82; C 5.93 6.55 3.77"}}, {"copies": 5, "per_nm²": 4.9, "each_further_copy_eV": {"rev-vdW-DF2": 3.78, "r²SCAN+rVV10": 3.94, "optB88-vdW": 3.63, "RPBE": 6.03, "range": "2.40 eV, 55% of their mean size (0.31 eV without RPBE)", "signs": "agree"}, "mean_of_all_copies_eV": {"rev-vdW-DF2": 0.12, "r²SCAN+rVV10": -0.09, "optB88-vdW": 0.15, "RPBE": 2.09}, "in_rev-vdW-DF2": {"copies_by_their_bonds": {"C to 1 Ru; C to 2 Ru; H to 1 Ru (×2)": 2, "C to 1 Ru (×2)": 1, "C to 1 Al and 1 Ru; C to 1 Ru": 1, "C to 1 Al and 1 Ru; C to 1 Ru; H to 1 Ru": 1}, "bonds_to_the_slab_Å": {"C–Al": "2.05 to 2.36", "C–Ru": "2.13 to 2.47", "H–Ru": "1.92 to 1.99"}, "to_the_nearest_other_copy_Å": "2.90 to 3.11", "mean_bader_charge_e": -0.67, "work_function_eV": 3.55, "largest_move_of_a_slab_atom_Å": 0.57, "structure_Å": "C 1.57 5.99 1.78; C 1.73 6.24 3.23; C 1.10 5.32 4.22; C 2.59 7.22 3.54; C 3.27 7.87 2.38; C 2.95 7.52 4.98; C 0.24 2.83 2.35; C -0.56 2.69 3.61; C 0.09 2.50 4.95; C -1.88 2.88 3.51; C -2.39 3.25 2.14; C -2.74 2.88 4.74; C 5.29 1.19 1.92; C 4.94 1.62 3.30; C 5.33 0.69 4.40; C 4.26 2.77 3.46; C 3.74 3.45 2.23; C 3.88 3.29 4.83; C 8.85 7.07 2.27; C 8.13 6.50 3.38; C 8.65 6.50 4.80; C 6.86 6.10 3.11; C 6.40 6.31 1.75; C 5.89 5.55 4.10; C -1.21 10.12 2.07; C -2.22 9.78 3.13; C -1.50 9.67 4.46; C -3.56 9.65 3.00; C -4.34 10.01 1.75; C -4.45 9.23 4.14"}}], "denser_layers": "The search stopped once further copies bound over 3.5 eV more weakly than a lone one on PET-MAD. Beyond 3 in the cell further copies are unbound against dmbd(g) in every method, so those rows are forced packings. A real layer may saturate well before that.", "lower_structures": ["In rev-vdW-DF2, with 5 in the cell, a start in which a copy broke up ended 1.31 eV a cell lower, so that layer is at best metastable."], "whether_the_methods_agree_on_further_copies": {"margin_eV": 0.05, "on_each_member's_sign": {"agree": 3, "disagree": 2}, "on_each_pair's_order": {"agree": 10, "disagree": 0}}, "run_times": ["a search for a fragment's layers with the learned potential PET-MAD (144 atoms): 2,929 s on 16 vCPUs (Intel Xeon).", "anneals by molecular dynamics, and relaxations with a learned potential, and not DFT, 5 runs (80 to 144 atoms): 101 to 141 s each on one shared H100.", "relaxations with a learned potential, and not DFT, 5 runs (80 to 144 atoms): 2 to 3 s each on one shared H100.", "rev-vdW-DF2 relaxation of a slab in our DFT code, 22 runs (64 to 144 atoms): 22 to 550 s each on 16 vCPUs (AMD EPYC, Intel Xeon).", "rev-vdW-DF2 single point on a slab in our DFT code, with a search for lower electronic states, 7 runs (64 to 144 atoms): 15 to 1,013 s each on 16 vCPUs (AMD EPYC, Intel Xeon).", "r²SCAN+rVV10 single point on a slab in our DFT code, with a search for lower electronic states, 6 runs (64 to 144 atoms): 97 to 202 s each on 16 vCPUs (AMD EPYC, Intel Xeon).", "optB88-vdW single point on a slab in our DFT code, with a search for lower electronic states, 6 runs (64 to 144 atoms): 29 to 84 s each on 16 vCPUs (AMD EPYC, Intel Xeon).", "RPBE single point on a slab in our DFT code, with a search for lower electronic states, 6 runs (64 to 144 atoms): 21 to 128 s each on 16 vCPUs (AMD EPYC, Intel Xeon)."]}